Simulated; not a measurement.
{"formula": "Na3Ce2VSe6", "space_group": "C2/m", "property": "plasma frequency and Fermi velocity", "method": {"name": "r²SCAN+rVV10", "program": "The DFT code and BoltzTraP2 26.3.1", "known_error": "In our tests on 28 metals, its plasma frequencies missed the measured ones by 13% in the median and were mostly too high, most of all in the magnets Fe and FeSn, at 1.7 and 2.6 times the measured."}, "notes": ["BoltzTraP2 interpolated the bands from 553 irreducible k-points. The sums over the Fermi surface are at 300 K, without spin–orbit coupling. The plasma frequency is Drude's, unscreened. All electrons are taken to have one mean free path λ, which isn't calculated. Correlations that make electrons heavier are left out.", "These are the figures of the magnetic order that is given, and can change much with that order.", "Where Ce's 4f states lie at the Fermi level, their correlation can make the real velocity and plasma frequency far lower.", "The remaining notes are on the crystal's structure and ground state.", "r²SCAN leaves the 4f electron of trivalent Ce at the Fermi level, which can make an insulator a metal. A partly filled 4f shell has several states in r²SCAN, and a calculation can end in one that is up to 0.1 eV per atom above the lowest.", "Without a U, r²SCAN+rVV10 can turn an insulating sulfide or selenide with moments into a metal, as r²SCAN did GaV₄S₈ in our tests, though most such metals had no gap in HSE06 either.", "r²SCAN+rVV10 can give a metal moments that are too large, or that the real one lacks, and can choose the wrong order."], "caution": "Some of these results are doubtful; see the notes after them.", "values": {"plasma_frequency_eV": 0.19, "rms_fermi_velocity_1e5_m_per_s": 0.15, "resistivity_times_mean_free_path_1e-16_ohm_m2": 244, "lowest_plasma_frequency_eV": 0.13, "highest_plasma_frequency_eV": 0.22, "resistivity_times_mean_free_path_along_best_axis_1e-16_ohm_m2": 176, "resistivity_times_mean_free_path_along_worst_axis_1e-16_ohm_m2": 857, "spin_polarisation_of_current_percent": 100}, "structure": {"cell": {"a": 7.053, "b": 12.255, "c": 7.29, "beta": 108.98}, "sites": [["Na", "2a", 0, 0, 0], ["Na", "4g", 0, 0.3307, 0], ["Ce", "4h", 0, 0.1668, 0.5], ["V", "2d", 0, 0.5, 0.5], ["Se", "4i", 0.2634, 0, 0.7288], ["Se", "8j", 0.2334, 0.3437, 0.7311]], "relaxed_in": "r²SCAN+rVV10", "starting_structure": "a calculated one from the Alexandria database"}, "ground_state": {"method": "r²SCAN+rVV10", "program": "dft", "energy_above_hull_meV_per_atom": 34, "magnetic_order": "ferromagnetic", "kind_of_order_is_decided_in_this_method": false}, "notes_on_the_results": {"notes": ["The plasma frequency is 0.22 eV along b, 0.21 at 5° from a and 0.13 at 5° from the normal to the ab plane, with a root mean square of 0.19.", "The resistivity times λ is 176 × 10⁻¹⁶ Ω m² at 2° from a, 184 along b and 857 at 2° from the normal to the ab plane, with a harmonic mean of 244.", "The mean plasma frequency is 0.19 eV for the majority spin and 0.00 eV for the minority spin, which add in squares. In these sums the two spins have 1.51 and 0.00 states per eV and atom. With one relaxation time, the current's spin polarisation is 100%, in favour of the majority spin.", "A plasma frequency under 0.2 eV may be mostly the k-mesh's noise.", "The remaining notes are on the crystal's structure and ground state.", "The magnetic order is undecided, since the lowest states are too close to rank with confidence.", "The magnetic order is in doubt, since the runs that ranked the orders may have filled the orbitals differently.", "The ground state's Fermi level lies less than 0.1 eV below a gap of about 0.6 eV, with 1 hole between them for every 12 atoms."]}, "run_times": {"this_property": ["r²SCAN+rVV10 single point with band energies, 5 runs (12 atoms, 288 k-points, spin-polarised): from 1.9 min (bands at 320 k-points) to 3.7 min (bands at 227 k-points) on 16 vCPUs, summing to 13 min.", "BoltzTraP2, band interpolation and Boltzmann transport, 3 runs (12 atoms, 5 bands): from 3 s (227 irreducible k-points) to 4 s (553 irreducible k-points) on 4 vCPUs (AMD EPYC), summing to 11 s.", "Together these used 3.4 vCPU-hours."]}}